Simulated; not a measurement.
{"formula": "Sc6AgAl3", "space_group": "P2_1/m", "property": "altermagnetism and spin splitting", "method": {"name": "r²SCAN", "program": "dft", "known_error": "Its classing of a given order agreed with a second analysis for all 137 antiferromagnets in our tests, so it is as sure as the calculated order and structure."}, "caution": "The crystal's structure or ground state is in some doubt; see the notes after the results.", "values": {"is_altermagnet": false, "largest_spin_moment_within_a_sphere_μB": 0.3}, "structure": {"cell": {"a": 8.391, "b": 4.87, "c": 10.697, "beta": 109.79}, "sites": [["Sc", "2e", 0.041, 0.25, 0.4214], ["Sc", "2e", 0.2469, 0.25, 0.0038], ["Sc", "2e", 0.3597, 0.25, 0.3356], ["Sc", "2e", 0.403, 0.25, 0.6286], ["Sc", "2e", 0.6628, 0.25, 0.2055], ["Sc", "2e", 0.8367, 0.25, 0.8335], ["Ag", "2e", 0.5419, 0.25, 0.9067], ["Al", "2e", 0.1083, 0.25, 0.7164], ["Al", "2e", 0.7291, 0.25, 0.5293], ["Al", "2e", 0.9713, 0.25, 0.1297]], "relaxed_in": "r²SCAN", "starting_structure": "a calculated one from the Alexandria database"}, "ground_state": {"method": "r²SCAN", "program": "dft", "energy_above_hull_meV_per_atom": 41, "magnetic_order": "antiferromagnetic", "kind_of_order_is_decided_in_this_method": false}, "notes_on_the_results": {"notes": ["In the calculated order, spins are parallel out to 5.74 Å, and opposed in all of the Sc4–Sc4 pairs at 6.83 Å and in all of the Sc3–Sc4 pairs at 6.98 Å. An element's sites are numbered as they come in the structure. The real crystal's pattern can be another.", "It isn't an altermagnet, since a translation takes one spin's atoms to the other's, which makes the two spins' bands the same at every k-point. None of the orders that were searched is one.", "The remaining notes are on the crystal's structure and ground state.", "The magnetic order is undecided, since the lowest states are too close to rank with confidence. DFT often gives a metal weak moments that the real one lacks, so this one's may not be real."]}}